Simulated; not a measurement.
{"formula": "Tl(IO3)3", "space_group": "R-3", "property": "relaxed structure and formation energy", "method": {"name": "r²SCAN+rVV10", "program": "our DFT code", "known_error": "On layered crystals in our tests, it missed measured formation enthalpies by 0.08 eV per atom and volumes by 1.9% on average. Its competing phases and elements may have used one too. Put on one zero, their energies agreed within 0.13 meV per atom in nine of ten, but about one magnetic run in fifty ended in another state."}, "notes": ["A learned potential took the relaxation's first steps, and DFT finished it. No distortion of lower symmetry was looked for, except any that an order of spins or orbitals brings, so the crystal may be unstable against one.", "The values with spin–orbit coupling rest on a further run, with no atom moved. All the others leave it out. In our tests on six compounds, our DFT code and VASP differed by 0.01 eV per atom on average in the coupling's effect on the formation energy.", "The hull is built from a list of measured and predicted phases of these elements, in the same method. Most of those were relaxed by a learned potential and then loosely by DFT, which in a few left the potential's cell as it was.", "Without spin–orbit coupling, which lowers free atoms of Tl, Pb, Bi and Po, the cohesive energy is too high.", "A label such as O1 counts that element's sites, in the structure's order.", "The formation energy is relative to hcp Tl, solid I₂ and O₂ molecules.", "The gap in r²SCAN+rVV10 is typically 20 to 30% too narrow, by our tests."], "values": {"formation_energy_eV_per_atom": -0.44, "energy_above_hull_meV_per_atom": 0, "cohesive_energy_eV_per_atom": 2.93, "band_gap_eV": 2.67, "gap_is_direct": false, "least_direct_gap_eV": 2.73, "density_g_per_cm3": 6.13, "volume_Å3_per_atom": 15.18, "magnetic_order": "none", "formation_energy_with_spin_orbit_eV_per_atom": -0.416, "band_gap_with_spin_orbit_eV": 2.66, "least_direct_gap_with_spin_orbit_eV": 2.71, "dimensions_of_bonding": 2, "is_polar": false, "nearest_neighbours_Å": {"I–O": 1.82, "Tl–O": 2.23}, "neighbours": {"Tl": "6 O (3 at 2.23 and 3 at 2.26 Å) [TlO₆ octahedron, angles 83 to 94°]", "I": "3 O (2 at 1.82 and 1 at 1.84 Å) [IO₃ trigonal pyramid]", "O1": "1 I at 1.84 Å and 1 Tl at 2.26 Å (I–O–Tl 127°)", "O2": "1 I at 1.82 Å", "O3": "1 I at 1.82 Å and 1 Tl at 2.23 Å (I–O–Tl 132°)"}, "lowest_mixture_of_other_formulas": [{"formula": "Tl2(IO3)3", "space_group": "P-1", "share_of_atoms": 0.538, "formation_energy_eV_per_atom": -0.54, "structure_is_from": "the Materials Project"}, {"formula": "I2O5", "space_group": "P2_1/c", "share_of_atoms": 0.404, "formation_energy_eV_per_atom": -0.289, "structure_is_from": "the Materials Project"}, {"formula": "O2", "space_group": "C2/m", "share_of_atoms": 0.058, "formation_energy_eV_per_atom": -0.068, "structure_is_from": "the Materials Project"}], "energy_above_that_mixture_meV_per_atom": -28}, "structure": {"cell": {"a": 9.829, "c": 14.155}, "sites": [["Tl", "6c", 0, 0, 0.1751], ["I", "18f", 0.0033, 0.2958, 0.5837], ["O", "18f", 0.0379, 0.1914, 0.2779], ["O", "18f", 0.0357, 0.7546, 0.5407], ["O", "18f", 0.0522, 0.2101, 0.9113]], "relaxed_in": "r²SCAN+rVV10", "before_relaxation": {"source": "a calculated one from the Materials Project", "space_group": "R-3", "cell": {"a": 9.871, "c": 14.422}, "sites": [["Tl", "6c", 0, 0, 0.1773], ["I", "18f", 0.0036, 0.2951, 0.5816], ["O", "18f", 0.0369, 0.193, 0.2763], ["O", "18f", 0.0365, 0.7566, 0.5401], ["O", "18f", 0.0479, 0.2082, 0.9086]]}}, "notes_on_the_results": {"notes": ["Through its 6 O, Tl shares corners with 6 I. Through its 3 O, I shares corners with 2 Tl.", "The strongest bonds, judged by their lengths, form layers, and the shortest contact between those is O–O at 2.79 Å.", "Another structure of this formula, one built by analogy with a form of GaI₃O₉, in space group P6_3, lies 21 meV per atom above the crystal.", "The relaxed crystal is itself among the listed phases, one from the Materials Project, and the Materials Project or the COD lists a sample in its space group.", "No moments survive from a start with parallel spins.", "The band gap is indirect, from a point near k = (0.04, 0.26, 0.89) to the zone-boundary point k = (0, 0, 1.5). The least direct gap lies at the zone-boundary point k = (0, 0, 1.5). Here k is in the reciprocal axes of the conventional cell."]}, "run_times": {"relaxation_and_ground_state": ["Our DFT code, r²SCAN+rVV10 single point (26 atoms, 3×3×3 k-mesh, spin-polarised): 10 s on 16 vCPUs (AMD EPYC).", "Our DFT code, r²SCAN+rVV10 single point (26 atoms, 3×3×3 k-mesh): 8 s on 4 vCPUs (AMD EPYC).", "Our DFT code, r²SCAN+rVV10 relaxation, 2 runs (26 atoms): 12 s (108 k-points, 2 steps) and 14 s (3×3×3 k-mesh, 9 steps) on 16 vCPUs (AMD EPYC).", "Our DFT code, r²SCAN+rVV10 single point with band energies, 2 runs (26 atoms, 3×3×3 k-mesh): 9 s (bands at 18 k-points) and 11 s (bands at 48 k-points) on 16 vCPUs (AMD EPYC).", "Our DFT code, r²SCAN+rVV10+SOC single point with band energies (26 atoms, 3×3×3 k-mesh, bands at 10 k-points): 22 s on 16 vCPUs (AMD EPYC).", "Together these used 21 vCPU-minutes."]}}